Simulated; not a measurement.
{"formula": "SrIrO3", "space_group": "R-3c", "property": "Mössbauer parameters", "of": {"nucleus": "193Ir"}, "method": {"name": "r²SCAN", "program": "dft", "known_error": "These runs use the DFT code's usual PAW data, as the ground state did."}, "notes": ["The hyperfine field rests on the calculated magnetic order, leaves out its orbital and dipolar parts, which can be as large, and isn't given as a value. It has hardly been tested at this nucleus, and may be several times off.", "Spin–orbit coupling is left out, which can move the gradients at and beside Ir. In our tests it moved some heavy elements' by next to nothing, and Bi's in Bi₂Se₃ by over half.", "The gradients are those of the magnetic state, whose order, uneven filling of the orbitals or slight distortion can give a site a gradient or an asymmetry that the structure's symmetry forbids.", "The gradient at Ir depends on how its open d shell is filled, which spin–orbit coupling, left out here, can change. In our tests on four salts of Fe with nearly degenerate d orbitals, the splittings were mostly 1.6 to 3 times too large.", "The remaining notes are on the crystal's structure and ground state.", "Without a U, r²SCAN can turn an insulating oxide or halide with moments into a metal.", "The magnetic orders were compared without spin–orbit coupling, which is strong on Ir, and can change which is lowest.", "r²SCAN can give a metal moments that are too large, or that the real one lacks, and can choose the wrong order."], "values": {"sites": {"Ir": {"isomer_shift_mm_per_s": -1.39, "quadrupole_splitting_mm_per_s": 1.07, "Vzz_1e21_V_per_m2": 6.93, "asymmetry": 0.03, "Vzz_axis": "along c", "contact_hyperfine_field_T": null}}}, "structure": {"cell": {"a": 5.671, "c": 13.229}, "sites": [["Sr", "6a", 0, 0, 0.25], ["Ir", "6b", 0, 0, 0], ["O", "18e", 0.4273, 0, 0.25]], "relaxed_in": "r²SCAN", "starting_structure": "a calculated one from the Alexandria database"}, "ground_state": {"method": "r²SCAN", "program": "dft", "energy_above_hull_meV_per_atom": 57, "magnetic_order": "ferromagnetic"}, "notes_on_the_results": {"notes": ["The parameters are for atoms at rest. Velocities are for the γ ray of 73 keV. The splitting has the sign of eQVzz, for the ground level's tabulated quadrupole moment Q of +751 mb (Stone, IAEA, INDC(NDS)-0833, 2021).", "At Ir the calculation gives a contact hyperfine field of −30.1 T, counted as positive along the crystal's net spin moment.", "By Löwdin's projections in the DFT code, Ir's d orbitals hold 7.04 electrons, and dxy + dx²−y² − (dxz + dyz)/2 − dz² is 0.00, with z along the axis of Vzz. These counts move charge from anions to cations, so they compare only between sites with like neighbours, and to about 0.03 electron. A positive imbalance makes Vzz more positive, but uneven p orbitals, which aren't counted, often outweigh it.", "The isomer shift is against Ir metal, from the density at the nucleus by a straight line that is fitted to the measured shifts of 7 sites. So few sites make the known error itself unsure, and five of them are complex ions, which we calculated in salts of our own choice.", "The remaining notes are on the crystal's structure and ground state.", "The crystal's relaxation began in space group I4/mcm with 10 atoms in the primitive cell, and didn't keep that symmetry.", "The crystal lies 57 meV per atom above another structure of this formula, one built by analogy with a form of CaIrO₃, in space group Cmcm.", "Another structure of this formula, one from the Materials Project in space group C2/c, lies 21 meV per atom below the crystal."]}, "run_times": {"this_property": ["r²SCAN single point with electric field gradients (20 atoms, 768 k-points, spin-polarised): 2.5 min on 16 vCPUs (Intel Xeon).", "r²SCAN single point with electric field gradients on a coarser k-mesh as a check (20 atoms, 405 k-points, spin-polarised): 66 s on 16 vCPUs (Intel Xeon).", "r²SCAN single point (20 atoms, 512 k-points, spin-polarised): 63 s on 16 vCPUs (AMD EPYC).", "Together these used 74 vCPU-minutes."]}}